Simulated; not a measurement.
{"formula": "Gd2O2(SO4)", "space_group": "C2/c", "property": "relaxed structure and formation energy", "method": {"name": "r²SCAN", "program": "dft", "known_error": "On oxides and halides in our tests, it missed measured formation enthalpies by 0.07 eV per atom and volumes by 1% on average. Its competing phases and elements may have used any of our builds. Put on one zero, their energies agreed within 0.13 meV per atom in nine of ten, but about one magnetic run in fifty ended in another state."}, "notes": ["A learned potential took the relaxation's first steps, and DFT finished it. No distortion of lower symmetry was looked for, except any that an order of spins or orbitals brings, so the crystal may be unstable against one.", "The hull is built from a list of measured and predicted phases of these elements, in the same method. Most of those were relaxed by a learned potential and then loosely by DFT, which in a few left the potential's cell as it was.", "A label such as O1 counts that element's sites, in the structure's order.", "The gap in r²SCAN is typically 20 to 30% too narrow, by our tests.", "r²SCAN can choose the wrong magnetic order, or give one to a crystal that really has none."], "values": {"formation_energy_eV_per_atom": -2.904, "energy_above_hull_meV_per_atom": 0, "cohesive_energy_eV_per_atom": 6.02, "band_gap_eV": 4.84, "gap_is_direct": false, "least_direct_gap_eV": 4.87, "density_g_per_cm3": 6.68, "volume_Å3_per_atom": 12.22, "magnetic_order": "antiferromagnetic", "kind_of_order_is_decided_in_this_method": true, "net_moment_μB_per_formula_unit": 0.0, "dimensions_of_bonding": 3, "is_polar": false, "nearest_neighbours_Å": {"S–O": 1.47, "Gd–O": 2.27}, "neighbours": {"Gd": "8 O at 2.27 to 2.73 Å [1 more O at 3.13 Å]", "S": "4 O (2 at 1.47 and 2 at 1.49 Å)", "O1": "1 S at 1.49 Å and 2 Gd at 2.55 and 2.56 Å", "O2": "1 S at 1.47 Å and 2 Gd at 2.68 and 2.73 Å", "O3": "4 Gd at 2.27 to 2.35 Å"}, "shortest_distances_of_other_pairs_Å": {"Gd–Gd": 3.54}, "lowest_mixture_of_other_formulas": [{"formula": "Gd2(SO4)3", "space_group": "C2/c", "share_of_atoms": 0.63, "formation_energy_eV_per_atom": -2.289, "structure_is_by_analogy": true}, {"formula": "Gd2O3", "space_group": "Ia-3", "share_of_atoms": 0.37, "formation_energy_eV_per_atom": -3.722, "structure_is_from": "the Materials Project"}], "energy_above_that_mixture_meV_per_atom": -84}, "structure": {"cell": {"a": 13.64, "b": 4.181, "c": 8.095, "beta": 107.66}, "sites": [["Gd", "8f", 0.1701, 0.008, 0.0844], ["S", "4e", 0, 0.4445, 0.25], ["O", "8f", 0.0007, 0.2344, 0.3987], ["O", "8f", 0.0933, 0.3573, 0.7966], ["O", "8f", 0.2458, 0.4826, 0.623]], "relaxed_in": "r²SCAN", "before_relaxation": {"source": "a guess, made by putting other elements into another crystal's structure, and relaxing or resizing it with learned potentials", "space_group": "C2/c", "cell": {"a": 13.789, "b": 4.131, "c": 8.046, "beta": 107.19}, "sites": [["Gd", "8f", 0.1689, 0.0074, 0.0841], ["S", "4e", 0, 0.4476, 0.25], ["O", "8f", 0.0006, 0.2358, 0.399], ["O", "8f", 0.0921, 0.3533, 0.7957], ["O", "8f", 0.2459, 0.4839, 0.6231]]}}, "notes_on_the_results": {"notes": ["Through its 8 O, Gd shares edges with 7 Gd, and corners with 2 Gd and 4 S. Through its 4 O, S shares corners with 8 Gd.", "The formation energy is relative to ferromagnetic hcp Gd, orthorhombic S₈ and O₂ molecules.", "Learned potentials relaxed some other structures of this formula and put them higher, and DFT didn't calculate them. The nearest is in space group I-42m, and is estimated to lie about 70 meV per atom higher.", "The relaxed crystal is itself among the listed phases, one built by analogy with a form of La₂SO₆.", "The band gap is indirect, from a point near k = (0.67, 0.27, −0.42) to Γ. The least direct gap lies at a point near k = (0.61, 0.25, −0.41). Here k is in the reciprocal axes of the conventional cell."]}, "run_times": {"relaxation_and_ground_state": ["The learned potential PET-OMat, first guess at the structure, which DFT may not use (18 atoms): 7 s on 4 vCPUs (AMD EPYC).", "r²SCAN single point, 4 runs (18 atoms, 60 k-points, spin-polarised): from 15 s to 27 s (light settings) on 4 vCPUs, summing to 80 s.", "r²SCAN single point, 10 runs (spin-polarised): from 5 s (18 atoms, 60 k-points, light settings) to 65 s (18 atoms, 200 k-points) on 16 vCPUs, summing to 2.6 min.", "r²SCAN relaxation (18 atoms, 60 k-points, spin-polarised, 6 steps): 8 s on 16 vCPUs (AMD EPYC).", "r²SCAN single point with band energies, 3 runs (18 atoms, 200 k-points, spin-polarised): from 24 s (bands at 88 k-points) to 44 s (bands at 30 k-points) on 16 vCPUs, summing to 1.7 min.", "Together these used 77 vCPU-minutes."]}}